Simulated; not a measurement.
{"formula": "Sr2UAmO6", "space_group": "P2_1/c", "property": "effective masses", "method": {"name": "r²SCAN+U without spin–orbit coupling or phonons, as the bare bands' conductivity masses, averaged over each edge's carriers at 300 K", "program": "The DFT code and BoltzTraP2 26.3.1"}, "notes": ["A carrier's mass is the harmonic mean over directions.", "The distance to the next band is the least at one k-point, among the states within 0.1 eV of the edge.", "A density-of-states mass is that of one band with both spins which would hold as many carriers.", "The moments are held in their order, which a real crystal may have lost at 300 K. Another order, even of nearly the same energy, can halve or double a heavy mass.", "These masses can depend strongly on the U, and with the same U two codes differed by a quarter in one of our tests. Real carriers in such a crystal may hop as small polarons, which are left out.", "In reality an actinide's 5f bands are much changed by spin–orbit coupling and by correlation, which are left out, so the figures for any edge that is made of them are only a rough guide.", "The remaining notes are on the crystal's structure and ground state.", "Nearly all the compounds of Am from which the hull is built are copies of like elements' compounds, so a missing competing phase is likelier than usual.", "A partly filled 5f shell has several states in r²SCAN, and a calculation can end in one that is up to 0.1 eV per atom above the lowest, with another gap and another ranking of the magnetic orders. In our tests against measurement, r²SCAN bound trivalent americium too weakly, by about 0.8 eV for each Am atom, and tetravalent by 0.4. So it can make americium divalent where it really isn't.", "The ground state's moments on uranium and americium are the spins alone, without the orbital moments that spin–orbit coupling brings. The real moments on uranium and americium, and their order, may be quite different, or they may vanish.", "r²SCAN puts the filled 5f levels of americium too high and the empty ones too low, so the real gap may be much wider than r²SCAN's, as it was by 1.5 to 2 eV in our tests of three dioxides.", "The ground state's two gaps alone don't show whether spin–orbit coupling has inverted the bands.", "With spin–orbit coupling a gap in r²SCAN+U is usually too narrow, unless the bands are inverted, so it needn't be nearer the real one than the gap without.", "r²SCAN+U can choose the wrong magnetic order, or give one to a crystal that really has none."], "caution": "Some of these results are doubtful; see the notes after them.", "values": {"electron_mass_mₑ": 5.9, "electron_masses_by_direction_mₑ": {"along b": 4.4, "at 11° from the normal to the bc plane": 5.6, "at 11° from c": 9.7}, "electron_density_of_states_mass_mₑ": 3.3, "effective_density_of_conduction_states_at_300_K_per_cm3": 1.5e+20, "conduction_bottom_at": "Γ", "distance_to_the_next_conduction_band_of_its_spin_eV": 0.0, "distance_to_the_conduction_bottom_of_the_other_spin_eV": 1.49, "hole_mass_mₑ": 12, "hole_masses_by_direction_mₑ": {"at 5° from a": 8.0, "at 5° from the normal to the ab plane": 14, "along b": 21}, "hole_density_of_states_mass_mₑ": 9.5, "effective_density_of_valence_states_at_300_K_per_cm3": 7.4e+20, "valence_top_at": "Γ", "distance_to_the_next_valence_band_of_its_spin_eV": 0.0, "distance_to_the_valence_top_of_the_other_spin_eV": 2.32}, "structure": {"cell": {"a": 6.02, "b": 6.167, "c": 10.484, "beta": 125.22}, "sites": [["Sr", "4e", 0.2648, 0.0465, 0.7519], ["U", "2a", 0, 0, 0], ["Am", "2d", 0.5, 0, 0.5], ["O", "4e", 0.1306, 0.0502, 0.2397], ["O", "4e", 0.2564, 0.7138, 0.0652], ["O", "4e", 0.3397, 0.1924, 0.0527]], "relaxed_in": "r²SCAN+U (U = 1 eV on uranium)", "starting_structure": "a guess, made by putting other elements into another crystal's structure, with its cell estimated from like compounds, by learned potentials and a fit to DFT's volumes"}, "ground_state": {"method": "r²SCAN+U", "program": "dft", "energy_above_hull_meV_per_atom": 0, "magnetic_order": "ferromagnetic"}, "notes_on_the_results": {"notes": ["Spin–orbit coupling, which is left out, takes much of r²SCAN+U's gap, so the real masses may be far from these, and even several times lighter.", "The gap of these bands, 0.56 eV, is well under HSE06's, 2.89, so their edges may be other states than the real ones, or have other shapes."], "on_the_method": {"known_error": "We have no test on magnets or on bands as narrow as its electrons' and holes', whose masses depend strongly on the functional and the U, and whose real carriers often hop as small polarons."}}, "run_times": {"this_property": ["r²SCAN+U single point with band energies, 5 runs (20 atoms, 120 k-points, spin-polarised): from 1.9 min (bands at 57 k-points) to 4.5 min (bands at 288 k-points) on 16 vCPUs (Intel Xeon), summing to 16 min.", "BoltzTraP2, band interpolation and Boltzmann transport (20 atoms, 6 bands, 379 irreducible k-points): 4 s on 4 vCPUs (AMD EPYC).", "Together these used 4.2 vCPU-hours."]}}